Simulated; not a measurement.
{"formula": "Ag4ZrS4", "space_group": "I-42m", "property": "dielectric response", "method": {"name": "r²SCAN perturbation theory, at 0 K", "program": "dft", "known_error": "In our tests against measurements, in r²SCAN, electronic permittivities over 5, in transition metals' compounds, were typically 16% too high (12 crystals), and static ones under 20 in those compounds were 13% off (10, mostly measured at room temperature)."}, "notes": ["The indices and the reflectance, at normal incidence, hold well below the gap and above the vibrations, and the polarisability is by Clausius and Mossotti's relation. A single permittivity is a mean over directions, and the single index and the reflectance follow from the mean electronic permittivity. The principal indices are listed lowest first, and the birefringence is their spread.", "Tensors have x along a and y in the plane of a and b, and a Born tensor is that of the atom at its site's listed position, with a row for each direction of the field. An element's sites are numbered in the structure's order.", "The listed frequencies are harmonic, at Γ and transverse, with each degenerate set given once. Stability away from Γ wasn't calculated.", "The static permittivity is for a cell that keeps its shape, so it leaves out any part from a piezoelectric strain.", "The remaining notes are on the crystal's structure and ground state.", "r²SCAN puts Cu's and Ag's filled d levels too high, so such a compound's gap is typically 0.6 to 1.1 eV too narrow, and can close."], "caution": "Some of these results are doubtful; see the notes after them.", "values": {"static_permittivity": 8.88, "electronic_permittivity": 6.3, "ionic_permittivity": 2.57, "refractive_index": 2.51, "principal_refractive_indices": [2.447, 2.542, 2.542], "birefringence": 0.094, "reflectance_below_the_gap": 0.185, "electronic_polarisability_Å3_per_formula_unit": 31.8, "static_permittivity_tensor": [[9.24, 0, 0], [0, 9.24, 0], [0, 0, 8.14]], "electronic_permittivity_tensor": [[6.46, 0, 0], [0, 6.46, 0], [0, 0, 5.99]], "born_charges_e": [{"site": "Ag1", "mean": 0.7, "tensor": [[0.8, 0, 0], [0, 0.53, 0], [0, 0, 0.76]]}, {"site": "Ag2", "mean": 1.07, "tensor": [[1.09, -0.15, 0], [-0.15, 1.09, 0], [0, 0, 1.03]]}, {"site": "Zr", "mean": 2.84, "tensor": [[2.95, 0, 0], [0, 2.95, 0], [0, 0, 2.63]]}, {"site": "S", "mean": -1.59, "tensor": [[-1.61, -0.55, -0.61], [-0.55, -1.61, -0.61], [-0.51, -0.51, -1.56]]}], "infrared_active_frequencies_cm-1": [19, 72, 75, 87, 113, 151, 185, 207, 216, 370, 374], "permittivity_that_each_adds": [0.78, 0.04, 0.06, 0.1, 0.33, 0.16, 0.01, 0.15, 0.28, 0.19, 0.47], "other_optical_frequencies_cm-1": [36, 61, 199, 220, 229, 381], "highest_polar_longitudinal_frequency_cm-1": 394}, "structure": {"cell": {"a": 6.127, "c": 11.105}, "sites": [["Ag", "4c", 0, 0.5, 0], ["Ag", "4e", 0, 0, 0.2829], ["Zr", "2a", 0, 0, 0], ["S", "8i", 0.2294, 0.2294, 0.1262]], "relaxed_in": "r²SCAN", "starting_structure": "a calculated one from the Alexandria database"}, "ground_state": {"method": "r²SCAN", "program": "dft", "energy_above_hull_meV_per_atom": 51, "magnetic_order": "none"}, "notes_on_the_results": {"notes": ["Of the 2.57 that the ions add to the mean permittivity, 0.78 comes from the vibration at 19 cm⁻¹ (kinetic energy 91% Ag), 0.47 from that at 374 cm⁻¹ (74% S and 25% Zr) and 0.33 from that at 113 cm⁻¹ (39% Zr, 35% Ag and 26% S). The polar vibrations' mean frequency, weighted by what each adds and taken over inverse squares, is 35 cm⁻¹.", "The lowest optical vibration's kinetic energy is 91% Ag, and the highest one's 100% S.", "The lowest frequency is too near zero to tell whether the crystal would distort, since for such a vibration a real one under 20 cm⁻¹ can't be told from an imaginary one."]}, "run_times": {"this_property": ["r²SCAN DFPT Γ-point phonons, permittivity and Born charges with their ground state (9 atoms, 75 k-points, further k-points of its own for the field's response): 36 s on 16 vCPUs (Intel Xeon).", "r²SCAN DFPT Γ-point phonons with their ground state (9 atoms, 288 k-points): 97 s on 16 vCPUs (Intel Xeon).", "Together these used 35 vCPU-minutes."]}}